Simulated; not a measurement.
{"formula": "Ca4MgTe5", "space_group": "R-3m", "property": "band gap", "method": {"name": "HSE06, without phonons or spin–orbit coupling, but for the values that name the coupling", "program": "dft", "known_error": "In our tests on 150 semiconductors to which it gave 1 to 4 eV, HSE06 missed the measured gap by 0.3 eV on average, and was up to about 1 eV too narrow in ionic ones."}, "notes": ["The change that spin–orbit coupling makes to the gap is from HSE06 made self-consistent with it.", "In our tests on 16 gaps under 4 eV, HSE06 with the coupling was 0.2 eV narrower than measured on average, and it can be 1 eV narrower in an ionic crystal.", "Coordinates of k are in the reciprocal axes of the conventional cell."], "values": {"band_gap_eV": 2.31, "gap_type": "indirect", "valence_top_at": "Γ", "conduction_bottom_at": "zone-boundary point k = (0, 0.5, 1)", "least_direct_gap_eV": 3.18, "least_direct_gap_at": "zone-boundary point k = (0, 0.5, 1)", "band_gap_with_spin_orbit_eV": 2.02, "least_direct_gap_with_spin_orbit_eV": 3.03}, "structure": {"cell": {"a": 4.426, "c": 54.367}, "sites": [["Ca", "6c", 0, 0, 0.2008], ["Ca", "6c", 0, 0, 0.3978], ["Mg", "3a", 0, 0, 0], ["Te", "3b", 0, 0, 0.5], ["Te", "6c", 0, 0, 0.0985], ["Te", "6c", 0, 0, 0.3036]], "relaxed_in": "r²SCAN+rVV10", "starting_structure": "a calculated one from the Alexandria database"}, "ground_state": {"method": "r²SCAN+rVV10", "program": "dft", "energy_above_hull_meV_per_atom": 18, "band_gap_eV": 1.91, "band_gap_with_spin_orbit_eV": 1.65, "magnetic_order": "none"}, "run_times": {"this_property": ["HSE06 single point with band energies (10 atoms, 25 k-points, bands at 3 k-points): 18 s on 16 vCPUs (AMD EPYC).", "HSE06 single point (10 atoms, 16 k-points): 11 s on 16 vCPUs (Intel Xeon).", "HSE06+SOC single point (10 atoms, 16 k-points): 44 s on 16 vCPUs (AMD EPYC).", "Together these used 19 vCPU-minutes."]}}